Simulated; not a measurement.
{"material": "amorphous As₁₀In₆Te₇₆Se₈", "nominal_atomic_percent": {"As": 10.0, "In": 6.0, "Se": 8.0, "Te": 76.0}, "how_its_cells_were_made": "A learned potential (a NEP) cooled 6 melts of about 100 atoms (starting temperature 1200 K) at 0.7 K/ps, under 0.3 GPa, and another, PET-MAD, annealed them. VASP, in r²SCAN+rVV10 without spin, then relaxed each glass's atoms and volume at 0 K. The melts were cooled under a load, which was chosen to bring six trial glasses near their measured densities. So fast a quench leaves more disorder than a real glass has, and the composition may really crystallise or unmix.", "cell": "Number 6 of 6. One cell's values scatter about the glass's.", "atoms_in_the_cell": {"As": 10, "In": 6, "Se": 8, "Te": 76}, "structure": {"method": "A learned potential's quench, last relaxed in r²SCAN+rVV10 by our DFT code.", "cubic_cell_side_angstrom": 15.131, "positions_angstrom": {"As": [[10.19, 13.69, 1.49], [5.78, 12.61, 10.77], [2.65, 2.5, 7.25], [14.59, 6.15, 4.59], [0.45, 5.68, 6.86], [1.3, 2.02, 10.34], [15.06, 11.71, 10.1], [5.63, 14.86, 14.06], [8.96, 4.3, 5.59], [5.61, 6.04, 8.54]], "In": [[9.25, 7.86, 6.47], [9.54, 7.97, 13.96], [8.06, 0.51, 11.26], [12.02, 10.78, 12.96], [8.71, 12.61, 13.5], [11.44, 13.27, 10.4]], "Se": [[9.54, 10.11, 12.49], [8.86, 11.86, 0.91], [8.02, 0.18, 14.02], [3.06, 0.92, 9.05], [0.6, 11.86, 12.4], [8.75, 13.15, 10.86], [5.16, 3.91, 9.37], [8.71, 5.5, 7.62]], "Te": [[6.79, 10.82, 5.02], [6.93, 14.12, 4.53], [0.95, 4.13, 3.75], [0.56, 9.27, 12.82], [3.51, 9.67, 14.94], [11.7, 2.13, 8.4], [3.34, 11.9, 9.87], [1.91, 8.55, 3.56], [7.08, 4.11, 11.94], [13.33, 6.35, 1.2], [11.63, 13.57, 13.31], [5.83, 14.7, 2.05], [2.22, 4.45, 9.92], [1.35, 14.72, 4.35], [12.44, 12.31, 1.98], [11.74, 6.67, 12.56], [6.72, 7.63, 1.93], [9.18, 6.11, 2.31], [3.41, 6.32, 12.87], [9.86, 10.77, 4.2], [5.18, 0.07, 11.46], [0.04, 14.36, 7.23], [12.63, 10.58, 10.18], [7.02, 7.24, 10.49], [8.58, 4.6, 14.41], [12.65, 3.61, 12.94], [10.63, 1.58, 3.75], [3.35, 7.55, 8.67], [14.93, 7.91, 8.25], [10.57, 2.57, 14.57], [1.62, 1.7, 12.99], [13.67, 9.56, 14.8], [3.58, 12.81, 2.38], [14.07, 0.97, 0.89], [6.63, 9.56, 8.99], [3.46, 1.25, 4.99], [2.4, 7.39, 1.08], [0.04, 2.06, 7.12], [9.73, 13.64, 4.17], [12.11, 10.65, 6.03], [11.81, 4.22, 2.28], [3.96, 11.12, 5.5], [9.2, 2.99, 10.62], [7.1, 3.42, 2.47], [6.8, 7.28, 14.18], [13.97, 1.04, 12.93], [14.1, 1.05, 3.81], [7.06, 0.84, 8.27], [4.76, 4.81, 1.86], [13.18, 13.26, 4.48], [4.06, 13.03, 7.44], [14.78, 5.23, 10.8], [15.06, 10.05, 6.56], [10.74, 8.26, 1.36], [4.72, 2.39, 13.95], [6.54, 3.31, 5.18], [10.85, 13.99, 7.67], [11.83, 7.83, 5.3], [0.99, 11.04, 2.73], [0.38, 4.46, 1.03], [15.07, 13.51, 0.68], [5.84, 11.8, 13.23], [10.51, 6.24, 10.09], [14.38, 14.28, 10.03], [2.65, 14.06, 0.02], [2.9, 6.01, 6.04], [0.69, 6.08, 13.31], [12.4, 4.83, 8.5], [6.72, 8.0, 5.13], [3.39, 2.42, 1.26], [3.44, 8.68, 11.38], [9.63, 1.83, 6.37], [8.04, 13.51, 7.6], [9.27, 9.94, 8.36], [5.27, 10.47, 1.73], [12.34, 4.77, 5.05]]}}, "density": {"method": "The volume that VASP's r²SCAN+rVV10 gave after the learned potential's quench.", "known_error": "It was about 4% under the measured density in 32 chalcogenide glasses and films.", "g_per_cm3": 5.64}, "thermal_conductivity": {"method": "Calculated by the harmonic theory of Allen and Feldman, in r²SCAN+rVV10 without spin, by our plane-wave PAW DFT code. That relaxed the cell's atoms again at its volume, to 0.003 eV/Å, and found its force constants by perturbation theory, at 300 eV and Γ. They were interpolated to 4×4×4 wavevectors. The long-ranged forces of the Born charges are left out in this cell, where the filled and empty levels at that k-point, which may be a defect's, lie within 0.5 eV, and the levels there are smeared by 0.05 eV. A mode's diffusivity sums its couplings to the others by the heat flux, and we gave that sum's delta function a Gaussian's standard deviation of 0.26 meV, which is four spacings of the lower half of the modes. The modes have Bose–Einstein statistics, and the structure is frozen at every temperature. Anharmonicity, the long free paths of sound waves, any electrons' heat and a film's interfaces are left out.", "known_error": "It usually reads low, and it failed its check on changes. For about 35 chalcogenide glasses and films at room temperature, it gave a median of about 0.75 of the measured value, and 0.6 to 1.15 for eight in ten. Most bulk selenides read about 0.7, as did Ge₂Sb₂Te₅, the best-measured film, while one laboratory's films and two Te-rich glasses mostly read high. It followed the changes among bulk Ge–Ga–Se glasses, but among like tellurides it did worse than assuming none. Other temperatures are unchecked, and many such glasses soften or crystallise below 600 K.", "at_300_k_w_per_m_k": 0.147, "along_x_y_and_z_at_300_k_w_per_m_k": [0.155, 0.13, 0.155], "by_temperature_w_per_m_k": {"100 K": 0.139, "150 K": 0.144, "200 K": 0.145, "250 K": 0.146, "300 K": 0.147, "400 K": 0.147, "500 K": 0.148, "600 K": 0.148}}, "run_times": ["r²SCAN+rVV10 relaxation, perturbation theory and Allen–Feldman sums in our DFT code (100 atoms): 3,221 s on 16 vCPUs (AMD EPYC)."]}